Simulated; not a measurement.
{"formula": "Cu3Ag", "space_group": "C2/m", "property": "optical response and colour of a metal", "method": {"name": "r²SCAN", "program": "dft", "known_error": "In our tests on 21 metals, its reflectance near 633 nm missed the measured one by 4 percentage points in the median, but by 19 to 28 in copper, TiN and AuAl₂, and in an earlier test by 38 in VN."}, "notes": ["The spectrum is that of independent particles, without local fields or spin–orbit coupling. The free electrons' damping isn't calculated, but taken as 0.1 eV. The transitions between bands are smeared by 0.1 eV, and their lifetimes, which would smooth peaks and dips, are left out.", "A reflectance is a flat surface's at normal incidence, and the colour is that of its mirror reflection in daylight. They and ε are means over polarisations. The film is free-standing and has that mean ε, and the sunlight is AM1.5G. The sphere is far smaller than the wavelength, and a value for a range is a mean over photon energy.", "r²SCAN puts the filled d bands of Cu and Ag too high, so any transitions from them begin too low, in a true metal by some tenths of an eV.", "The lowest plasmon is taken as the first energy at which ε₁ rises through zero with an ε₂ under 2, or under 5 if that zero is sharp."], "caution": "The crystal's structure or ground state is in some doubt; see the notes after the results.", "values": {"unscreened_plasma_energy_of_free_electrons_eV": 8.91, "least_unscreened_plasma_energy_over_polarisations_eV": 8.81, "polarisation_of_plasmon_and_onset": "none, as they are those of the mean ε", "lowest_plasmon_eV": null, "interband_onset_eV": null, "reflectance_percent": {"450 nm": 56, "550 nm": 67, "633 nm": 75, "650 nm": 79}, "permittivity_at_633_nm": {"ε1": -10, "ε2": 6.1}, "interband_ε2": {"0.5 eV": 8.6, "0.75 eV": 2.1, "1 eV": 0.86, "1.25 eV": 0.45, "1.5 eV": 0.29, "2 eV": 5.6, "3 eV": 6.1, "5 eV": 5.0}, "plasmonic_quality_−ε1/ε2_at_633_nm": 1.7, "colour_CIELAB": {"L*": 86, "a*": 2, "b*": 10, "C*": 10}, "sunlight_absorbed_by_an_opaque_piece_percent": 18, "daylight_through_a_10_nm_film_percent": 44, "width_of_hyperbolic_range_eV": 0.0, "absorption_of_a_small_sphere_in_water_um2_per_um3": {"400 to 700 nm": 31, "700 to 1350 nm": 0.75}, "mean_interband_ε2_from_800_to_2500_nm": 1.7}, "structure": {"cell": {"a": 8.475, "b": 3.643, "c": 7.516, "beta": 116.76}, "sites": [["Cu", "4i", 0.1182, 0, 0.4406], ["Cu", "4i", 0.1317, 0, 0.9342], ["Cu", "4i", 0.3795, 0, 0.3211], ["Ag", "4i", 0.3734, 0, 0.8055]], "relaxed_in": "r²SCAN", "starting_structure": "a calculated one from the Open Quantum Materials Database"}, "ground_state": {"method": "r²SCAN", "program": "dft", "energy_above_hull_meV_per_atom": 97, "magnetic_order": "none"}, "notes_on_the_results": {"notes": ["The free electrons' plasma energy is 8.91 eV (9.0 along b, 8.9 at 53° from a and 8.8 at 26° from c). The mean ε₁ first rises through zero at 8.87 eV, but with an ε₂ of 2.0 that is too damped to count as a plasmon. With such a loss a zero counts only if its width is under a fifth of its energy, and this one's width is 7.10 eV. The mean ε has no plasmon up to 22 eV.", "Up to 8 eV, the mean ε₂ of the transitions between bands has a local peak of 7.0 at 4.4 eV. It is already over 1 at 0.3 eV, the lowest energy that is looked at, so no onset is given. But it falls under 1 higher up. Counting only energies below 5 eV, it stays there longest from 0.96 eV, and that stretch ends at 1.72 eV.", "The absorption of a small sphere of it in water has no strong, clear peak between 0.5 and 5 eV, but rises to 103 μm² per μm³ by 5 eV. The sphere's plasmon needs ε₁ near −3.5 and a small ε₂.", "The remaining notes are on the crystal's structure and ground state.", "Another structure of this formula, one from OQMD in space group P4/nmm, lies 39 meV per atom below the crystal."]}, "run_times": {"this_property": ["r²SCAN single point with independent-particle optics (8 atoms, 675 k-points, 113 bands, k·p interpolation between the k-points): 4.3 min on 4 vCPUs (AMD EPYC)."]}}